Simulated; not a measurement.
{"formula": "SrLaAuTe3", "space_group": "Pnma", "property": "relaxed structure and formation energy", "method": {"name": "r²SCAN+rVV10", "program": "dft"}, "notes": ["A learned potential took the relaxation's first steps, and DFT finished it. No distortion of lower symmetry was looked for, except any that an order of spins or orbitals brings, so the crystal may be unstable against one.", "The values with spin–orbit coupling rest on a further run, with no atom moved. All the others leave it out.", "The hull is built from a list of measured and predicted phases of these elements, in the same method. Most of those were relaxed by a learned potential and then loosely by DFT, which in a few left the potential's cell as it was.", "In our tests the cohesive energies of 22 transition metals missed by 0.4 eV per atom on average, and a compound carries its elements' errors in proportion.", "A label such as Te1 counts that element's sites, in the structure's order.", "The formation energy is relative to fcc Sr (ferromagnetic in r²SCAN+rVV10, unlike the real metal; the moments lower that metal by about 8 meV per Sr atom), double hcp La, fcc Au and trigonal Te.", "Our list of phases has no other structure of this formula, so none was compared.", "Without spin–orbit coupling, a narrow gap in r²SCAN+rVV10 of a compound of Sb, Te, Hg or Tl can be too wide as well as too narrow.", "With spin–orbit coupling a gap in r²SCAN+rVV10 is usually too narrow, so it needn't be nearer the real one than the gap without."], "caution": "Some of these results are doubtful; see the notes after them.", "structure": {"cell": {"a": 13.075, "b": 4.572, "c": 12.569}, "sites": [["Sr", "4c", 0.2022, 0.25, 0.024], ["La", "4c", 0.0229, 0.25, 0.3198], ["Au", "4c", 0.2928, 0.25, 0.7604], ["Te", "4c", 0.1122, 0.25, 0.5623], ["Te", "4c", 0.3001, 0.25, 0.3194], ["Te", "4c", 0.4604, 0.25, 0.6327]], "relaxed_in": "r²SCAN+rVV10", "before_relaxation": {"source": "a calculated one from the Open Quantum Materials Database", "space_group": "Pnma", "cell": {"a": 13.143, "b": 4.599, "c": 12.63}, "sites": [["Sr", "4c", 0.2056, 0.25, 0.0248], ["La", "4c", 0.0264, 0.25, 0.3182], ["Au", "4c", 0.2876, 0.25, 0.7536], ["Te", "4c", 0.109, 0.25, 0.563], ["Te", "4c", 0.304, 0.25, 0.3205], ["Te", "4c", 0.46, 0.25, 0.6321]]}}, "values": {"formation_energy_eV_per_atom": -1.456, "energy_above_hull_meV_per_atom": 45, "cohesive_energy_eV_per_atom": 4.37, "band_gap_eV": 1.18, "gap_is_direct": true, "least_direct_gap_eV": 1.18, "density_g_per_cm3": 7.13, "volume_Å3_per_atom": 31.31, "magnetic_order": "none", "formation_energy_with_spin_orbit_eV_per_atom": -1.449, "band_gap_with_spin_orbit_eV": 1.08, "least_direct_gap_with_spin_orbit_eV": 1.1, "dimensions_of_bonding": 3, "is_polar": false, "nearest_neighbours_Å": {"Au–Te": 2.69, "La–Te": 3.25, "Sr–Te": 3.37}, "neighbours": {"Sr": "8 Te at 3.37 to 3.93 Å and 3 Au (1 at 3.52 and 2 at 3.75 Å)", "La": "7 Te at 3.25 to 3.62 Å and 2 Au at 3.40 Å", "Au": "4 Te (2 at 2.69, 1 at 2.72 and 1 at 3.43 Å) and 2 La at 3.40 Å [AuTe₃ trigonal plane]", "Te1": "3 La (2 at 3.25 and 1 at 3.26 Å), 2 Sr at 3.37 Å and 1 Au at 3.43 Å", "Te2": "2 Au at 2.69 Å (116° apart), 2 La at 3.40 and 3.62 Å and 3 Sr (2 at 3.44 and 1 at 3.93 Å)", "Te3": "1 Au at 2.72 Å, 2 La at 3.29 Å and 3 Sr (2 at 3.41 and 1 at 3.72 Å)"}, "lowest_mixture_of_other_formulas": [{"formula": "LaTe2", "space_group": "P4bm", "share_of_atoms": 0.5, "formation_energy_eV_per_atom": -1.642, "structure_is_from": "the Materials Project"}, {"formula": "SrTe", "space_group": "Fm-3m", "share_of_atoms": 0.333, "formation_energy_eV_per_atom": -2.04, "structure_is_from": "the Materials Project"}, {"formula": "Au", "share_of_atoms": 0.167}], "energy_above_that_mixture_meV_per_atom": 45}, "notes_on_the_results": {"notes": ["Through its 8 Te, Sr shares faces with 2 Sr, 2 La and 2 Au, edges with 2 Sr, 4 La and 1 Au, and corners with 4 Sr, 4 La and 3 Au. Through its 7 Te, La shares faces with 2 Sr, edges with 4 Sr, 4 La and 4 Au, and corners with 4 Sr, 2 La and 1 Au. Through its 4 Te, Au shares faces with 2 Sr, edges with 1 Sr and 4 La, and corners with 3 Sr, 1 La and 2 Au (Au–Te–Au 116°).", "No moments survive from a start with parallel spins.", "The band gap is direct, at a point near k = (0, 0, 0.22). Here k is in the reciprocal axes of the conventional cell.", "Its band edges weren't searched for again with spin–orbit coupling, so its gap with that may be too wide."], "on_the_method": {"known_error": "On compounds with a large volume per atom in our tests, it missed measured formation enthalpies by 0.06 eV per atom and volumes by 1.7% on average. Its competing phases and elements may have used any of our builds. Put on one zero, their energies agreed within 0.13 meV per atom in nine of ten, but about one magnetic run in fifty ended in another state."}}, "run_times": {"relaxation_and_ground_state": ["The learned potential PET-MAD, first guess at the structure, which DFT may not use (24 atoms): 10 s on 4 vCPUs (AMD EPYC).", "r²SCAN+rVV10 single point, 2 runs (24 atoms, 12 k-points): 47 s and 82 s (spin-polarised) on 4 vCPUs (Intel Xeon).", "r²SCAN+rVV10 single point (24 atoms, 48 k-points): 24 s on 16 vCPUs (Intel Xeon).", "r²SCAN+rVV10 relaxation (24 atoms, 12 k-points, 7 steps): 26 s on 16 vCPUs (Intel Xeon).", "r²SCAN+rVV10 single point with band energies, 2 runs (24 atoms, 12 k-points): 24 s (bands at 14 k-points) and 36 s (bands at 45 k-points) on 16 vCPUs (Intel Xeon).", "r²SCAN+rVV10+SOC single point with band energies (24 atoms, 12 k-points, bands at 13 k-points): 72 s on 16 vCPUs (Intel Xeon).", "Together these used 58 vCPU-minutes."]}}